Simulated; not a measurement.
{"formula": "Y3NiPt2Zn3", "space_group": "P-62m", "property": "electron–phonon coupling and superconductivity", "method": {"name": "Harmonic phonons and their coupling to the electrons by linear response in r²SCAN, without spin–orbit coupling, and then the isotropic Eliashberg equations, with an assumed μ* of 0.13, the conventional value (arXiv:cond-mat/9604124), which we take at the phonons' root mean square energy", "program": "dft", "known_error": "In our tests on 39 superconductors it gave 0.3 to 5.5 times the measured transition temperature, and typically 1.3 times, on 20 its λ was typically 1.5 times the value inferred from experiment, and a few metals that hardly superconduct, or don't, got transitions of up to 12 K."}, "notes": ["The mesh of phonons stands for a supercell 12 Å wide. The electrons' smearing of 0.4 eV, with which the phonons were calculated, can hide a weak charge-density wave. For the sums over the Fermi surface, the phonons and their coupling were interpolated onto a much denser mesh.", "Spin fluctuations are left out, and if they are strong here they would lower the transition, or remove it. Spin–orbit coupling is left out, which may matter with Pt.", "Our own script gets the gap at 0 K, which is Δ and not 2Δ, from the isotropic transition by Mitrović's fit, the coherence length from that gap, and the penetration depth from λ and the plasma energy, as means over directions for a crystal without defects."], "caution": "Some of these results are doubtful; see the notes after them.", "values": {"electron_phonon_coupling_lambda": 0.6, "lambda_by_the_element_that_moves": {"Y": 0.18, "Ni": 0.05, "Pt": 0.19, "Zn": 0.17}, "three_lowest_branches_share_of_lambda_percent": 23, "most_strongly_coupled_share_of_the_zone_that_gives_half_of_lambda_percent": 40, "superconducting_temperature_K": 2.0, "superconducting_temperature_at_other_mu_star_K": {"0.10": 2.9, "0.16": 1.2}, "superconducting_temperature_anisotropic_K": 2.0, "superconducting_temperature_by_mcmillans_formula_K": 2.2, "superconducting_temperature_by_allen_and_dynes_formula_K": 2.2, "superconducting_gap_meV": 0.3, "gap_spread_percent": 20, "london_penetration_depth_nm": 62, "coherence_length_nm": 170, "sommerfeld_coefficient_with_phonon_enhancement_mJ_per_K2_per_mol_of_formula_units": 25, "states_of_both_spins_at_fermi_level_per_eV_per_atom": 0.73, "plasma_energy_eV": 4.0, "root_mean_square_fermi_speed_1e6_m_per_s": 0.4, "coupling_weighted_logarithmic_mean_phonon_energy_meV": 12, "coupling_weighted_root_mean_square_phonon_energy_meV": 14, "lambda_times_mean_square_phonon_energy_meV2": 110, "phonon_energy_below_which_half_of_lambda_lies_meV": 12, "highest_phonon_energy_meV": 25}, "structure": {"cell": {"a": 7.157, "c": 3.826}, "sites": [["Y", "3f", 0.4032, 0, 0], ["Ni", "1a", 0, 0, 0], ["Pt", "2d", "1/3", "2/3", 0.5], ["Zn", "3g", 0.7684, 0, 0.5]], "relaxed_in": "r²SCAN", "starting_structure": "a guess, made by putting other elements into another crystal's structure, and relaxing or resizing it with learned potentials"}, "ground_state": {"method": "r²SCAN", "program": "dft", "energy_above_hull_meV_per_atom": 0, "magnetic_order": "none"}, "notes_on_the_results": {"notes": ["The anisotropic transition temperature is from equations that let the gap vary over the Fermi surface, and follow the density of states away from the Fermi level. At a quarter of that temperature, the middle 90% of the states at the Fermi level have gaps of 0.27 to 0.34 meV, a spread of 20% of their mean.", "With an eighth of the points on the mesh for the Fermi surface, λ comes out 1% lower, and the transition within 0.1 K. The full mesh's density of states is within 3% of the converged one. The phonons' own mesh wasn't refined. At q = (0, 0, 0.5) and q = (0.5, 0, 0.5) in the reciprocal axes of the cell that is given, where a distortion would double the primitive cell, the phonons are merely interpolated, so an instability there could be missed."]}, "run_times": {"this_property": ["r²SCAN single point, 2 runs (9 atoms): 17 s (96 k-points) and 33 s (637 k-points) on 4 vCPUs (Intel Xeon).", "r²SCAN relaxation (9 atoms, 270 k-points, 5 steps): 39 s on 4 vCPUs (Intel Xeon).", "r²SCAN DFPT electron–phonon coupling with its ground state, Boltzmann resistivity and Eliashberg equations (9 atoms, 324 k-points, 12-point q-mesh, 6,144-point fine k- and q-mesh): 12 min on 60 vCPUs (Intel Xeon).", "Together these used 12 vCPU-hours."]}}